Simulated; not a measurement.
{"formula": "CsAg2AuTe2", "space_group": "C2/m", "property": "orbital make-up of the electronic states", "method": {"name": "r²SCAN+rVV10, with Löwdin's projections of the states", "program": "our DFT code", "known_error": "In our tests on 61 crystals, our DFT code and VASP agreed within 0.05 eV on a centre and 1 point on a share nine times in ten, but another choice of orbitals often changes a share by 10 to 60% of itself, and typically moves a centre by 0.1 eV, or by 0.3 for an early metal's d and 0.7 for a metal's p."}, "notes": ["Our DFT code projects the states on free atoms' orbitals, made orthogonal by Löwdin's method, and our own script averages over energy, so counts and shares are approximate.", "A shell's centre is the mean energy of the middle 80% of its filled states, over all its element's atoms, and its marks are the means around their 10% and 90% points. Its count includes its share of the bonds, so a formally empty shell has one too.", "Energies are from the valence-band top, and states are counted down to −12 eV, or −17 for Cs 5p, Te 5s and Te 5p. A shell may have gaps between its marks, so its centre is a mean and needn't be a level. Weight in a distant band can pull a mark far out, and the centre too.", "The shares of the highest filled and the lowest empty state are means over any states that are degenerate with them. Those within 0.3 eV can differ, since a flatter band nearby can outweigh that state.", "The empty d shell of Cs isn't projected on, so the other atoms' shares take in part of that weight.", "These states are calculated without spin–orbit coupling, which would split Au 5d, Cs 5p and Te 5p.", "The remaining notes are on the crystal's structure and ground state.", "r²SCAN+rVV10 puts Cu's and Ag's filled d levels too high, so such a compound's gap is typically 0.6 to 1.1 eV too narrow, and can close.", "With spin–orbit coupling a gap in r²SCAN+rVV10 is usually too narrow, so it needn't be nearer the real one than the gap without."], "caution": "Some of these results are doubtful; see the notes after them.", "values": {"filled_shells": {"Cs 5p": {"electrons_per_atom": 6.0, "centre_eV": -9.18, "lower_mark_eV": -9.4, "upper_mark_eV": -8.9}, "Ag 4d": {"electrons_per_atom": 9.9, "centre_eV": -4.35, "lower_mark_eV": -5.4, "upper_mark_eV": -3.0}, "Au 5d": {"electrons_per_atom": 9.8, "centre_eV": -4.06, "lower_mark_eV": -5.5, "upper_mark_eV": -2.4}, "Te 5s": {"electrons_per_atom": 1.8, "centre_eV": -11.45, "lower_mark_eV": -11.8, "upper_mark_eV": -7.5}, "Te 5p": {"electrons_per_atom": 4.8, "centre_eV": -2.68, "lower_mark_eV": -5.5, "upper_mark_eV": -0.7}}, "shares_within_0.3_eV_of_the_valence_band_top_percent": {"Te 5p": 73, "Ag 4d": 14, "Au 5d": 9, "the rest": 4}, "shares_within_0.3_eV_of_the_conduction_band_bottom_percent": {"Te 5p": 35, "Te 5s": 14, "Au 5d": 5, "Ag 4d": 4, "the rest": 42}, "shares_of_the_highest_filled_state_percent": {"Te 5p": 80, "Ag 4d": 16, "Au 5d": 3, "the rest": 1}, "shares_of_the_lowest_empty_state_percent": {"Te 5p": 27, "Te 5s": 19, "Au 5d": 6, "Ag 4d": 3, "the rest": 45}}, "structure": {"cell": {"a": 17.271, "b": 4.673, "c": 9.542, "beta": 112.33}, "sites": [["Cs", "4i", 0.1296, 0, 0.0491], ["Ag", "4i", 0.0884, 0, 0.4145], ["Ag", "4i", 0.4049, 0, 0.3967], ["Au", "4i", 0.305, 0, 0.5833], ["Te", "4i", 0.1972, 0, 0.7186], ["Te", "4i", 0.4797, 0, 0.7494]], "relaxed_in": "r²SCAN+rVV10", "starting_structure": "a calculated one, made by putting other elements into a structure from the Materials Project or the Crystallography Open Database and relaxing it with the learned potential PET-OMat"}, "ground_state": {"method": "r²SCAN+rVV10", "program": "our DFT code", "energy_above_hull_meV_per_atom": 34, "magnetic_order": "none"}, "notes_on_the_results": {"notes": ["The highest energy at which Cs 5p holds most of the states is −8.96 eV, and the next band begins 2.75 eV above that.", "The rest of the states lies in shells that aren't named, such as most elements' outer s, or in no orbital, as between the atoms. At the conduction-band bottom it is so large that the named shells are a poor description. Most metals' empty p shells aren't projected on, so their neighbours' counts and shares take in part of that weight.", "The remaining notes are on the crystal's structure and ground state.", "The crystal's relaxation moved far from the starting structure."]}, "run_times": {"this_property": ["Our DFT code, r²SCAN+rVV10 single point with density of states (12 atoms, 196 k-points, 1,183-point k-mesh for the density of states): 2.2 min on 16 vCPUs (Intel Xeon)."]}}